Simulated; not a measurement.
{"formula": "NaSmSe2", "space_group": "R-3m", "property": "point defect", "of": {"defect": "interstitial Na"}, "method": {"name": "DD-RSH-CAM supercell at one k-point, with the atoms held where r²SCAN+rVV10 left them after a search in PBEsol, and corrected for its size", "program": "VASP 6.6.1, with our DFT code for the band gap and the permittivities, and pydefect 0.10.1 for the correction"}, "notes": ["Charges from +1 to −1 were calculated, in a supercell of 48 atoms whose images lie 11.1 Å apart. There, at one mean-value k-point, away from Γ, VASP relaxed six defect structures with PBEsol, and then, with r²SCAN+rVV10, the best at each charge that the defect held. A relaxation stops, often at its first step in the second functional, once it is predicted to gain under 4 meV more in the first or 8 meV in the second, and that gain is counted. One that runs out of steps may have up to 50 meV left. The size correction (after Kumagai and Oba) uses a static permittivity of 9.2 to 16.2 by axis.", "VASP then ran DD-RSH-CAM on two of the defect's structures and on the perfect cell, with the atoms held. Those are the states that were stable in r²SCAN or might become so, and the hybrid hasn't tested any other charge. The valence-band top is the perfect cell's highest level, moved by r²SCAN's step from its k-point to the true top, and the gap of 3.0 eV is DD-RSH-CAM's by our DFT code. The 4f electrons of Sm are held in the core, so any band edge, level or trapping that they would bring is left out. DD-RSH-CAM's share of exact exchange falls from 100% at short range to 18% at long range, which is the inverse of the crystal's electronic permittivity, and is half way between at 0.4 Å.", "Only its likeliest places were calculated, so a lower one may have been missed. Only the nearest neighbours are listed, so longer bonds may be left out.", "A shallow level's depth isn't the hybrid's own, since the model takes its mass and permittivity from the study in r²SCAN.", "The remaining notes are on the crystal's structure and ground state.", "Sm is calculated as trivalent, with its 4f electrons held in the core, so their moment and levels are left out. Its PAW file is pslibrary's, regenerated with an added f projector that was set by agreement with VASP.", "Sm's empty 4f level may really lie below the conduction band, and narrow the gap.", "The gap in r²SCAN+rVV10 is usually too narrow, unless a real 4f level lies inside it."], "caution": "Some of these results are doubtful; see the notes after them.", "structure": {"cell": {"a": 4.191, "c": 20.617}, "sites": [["Na", "3a", 0, 0, 0], ["Sm", "3b", 0, 0, 0.5], ["Se", "6c", 0, 0, 0.2458]], "relaxed_in": "r²SCAN+rVV10", "starting_structure": "a calculated one from the Materials Project"}, "values": {"host_band_gap_eV": 3.01, "stable_charges": [1, 0], "transition_levels": [{"charges": "+1/0", "above_valence_band_eV": 2.97, "below_conduction_band_eV": 0.04, "kind": "shallow donor"}]}, "ground_state": {"method": "r²SCAN+rVV10", "program": "our DFT code", "energy_above_hull_meV_per_atom": 0, "magnetic_order_without_4f_moments": "none"}, "notes_on_the_results": {"notes": ["As the Fermi level rises through the gap, the defect's charge goes from +1 to 0. (+1/0) is shallow: no deeper state of its electron was found, and a hydrogen-like model with a calculated band mass of 0.47 free-electron masses binds it by roughly 0.036 eV. No negative state was found to be stable in the gap.", "Counting from the valence-band top, the study from r²SCAN+rVV10's energies, in HSE06's gap of 2.5 eV, has (+1/0) shallow, about 0.036 eV from the conduction-band bottom by a hydrogen-like model.", "At a charge of +1, it has 4 Se at 2.55 to 2.72 Å and 3 Na at 2.91 Å.", "In DD-RSH-CAM some of the charge is in a band at a charge of 0, so that state is left out.", "These further numbers aren't settled. A state at a charge of 0 isn't counted, since some of the charge is in a band. If it is counted, then by DD-RSH-CAM's own states, at +1 and 0, (+1/0) lies 0.14 eV below the conduction-band bottom. The energy of so spread an electron depends on the cell. At its one k-point, the perfect crystal's lowest empty level lies 0.24 eV above the conduction-band bottom, and the electron gains up to 0.30 eV by exchange with itself.", "The remaining notes are on the crystal's structure and ground state.", "An estimate puts this formula's other structure higher. It rests on a stored DFT result in VASP's r²SCAN+rVV10, shifted by a fit to the scale of our DFT code's r²SCAN+rVV10. Only the shift depends on a structure that a learned potential relaxed."], "on_the_method": {"known_error": "This sort of defect wasn't checked systematically, but donors' levels deeper than 0.1 eV were 0.4 eV from measured ones on average, and anion vacancies' 0.2 eV."}}, "run_times": {"this_property": ["Our DFT code, r²SCAN DFPT permittivity and Born charges with their ground state (4 atoms, 196 k-points, 256-point k-mesh for the field's response in a reduced basis, 1,944-point k-mesh for the sum of the electric susceptibility): 3.4 min on 4 vCPUs (AMD EPYC).", "Our DFT code, RPA@r²SCAN dielectric matrix at one q-point with its ground state (4 atoms, 4 k-points, 938 empty bands, 150 eV screening cutoff): 13 s on 16 vCPUs (Intel Xeon).", "Our DFT code, DD-RSH-CAM single point (4 atoms, 108 k-points): 17 s on 16 vCPUs (AMD EPYC).", "Our DFT code, r²SCAN single point, 2 runs (4 atoms): 6 s (108 k-points) and 8 s (392 k-points) on 4 vCPUs (AMD EPYC).", "Our DFT code, r²SCAN single point with band energies, 3 runs (4 atoms): from 5 s (196 k-points, bands at 4 k-points) to 9 s (108 k-points, bands at 68 k-points) on 4 vCPUs (AMD EPYC), summing to 20 s.", "Our DFT code, HSE06 single point with band energies (4 atoms, 108 k-points, bands at 1 k-point): 18 s on 16 vCPUs (AMD EPYC).", "Our DFT code, r²SCAN DFPT Γ-point phonons, permittivity and Born charges with their ground state (4 atoms, 196 k-points, 256-point k-mesh for the field's response in a reduced basis, 1,944-point k-mesh for the sum of the electric susceptibility): 4.8 min on 4 vCPUs (AMD EPYC).", "pydefect, finite-size charge corrections, 7 runs: 2 to 3 s each on 4 vCPUs, summing to 16 s.", "Its runs, timed or not, include those on the perfect crystal, and the semilocal search for the defect's structures."]}}